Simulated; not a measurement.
{"formula": "Ta3Sb(PO4)6", "space_group": "R3", "property": "refractive index and optical absorption", "method": {"name": "r²SCAN by independent particles, moved to HSE06's gap, without excitons, local fields, phonons or spin–orbit coupling", "program": "dft", "known_error": "In our tests on 54 crystals with direct gaps over 1.2 eV, it missed the refractive index measured below the gap by 3% on average, while Abbe numbers were about a quarter too high, and absorption near the edge was often only half the measured."}, "notes": ["If p, d or f levels of Sb form a band edge, spin–orbit coupling mixes them, which can brighten a weak or forbidden transition, though not one that parity forbids.", "The onsets share the error of HSE06's gap. In our tests on 25 oxides of early transition metals to which it gave 2 to 4 eV, HSE06 missed the measured gap, mostly an edge of absorption, by 0.4 eV on average, and was usually too wide.", "Coordinates of k are in the reciprocal axes of the conventional cell.", "The remaining notes are on the crystal's structure and ground state.", "The gap in r²SCAN is typically 20 to 30% too narrow, by our tests."], "caution": "Some of these results are doubtful; see the notes after them.", "values": {"refractive_index_at_long_wavelengths": 1.77, "electronic_permittivity": 3.15, "refractive_index_at_589_nm": 1.81, "refractive_index_at_589_nm_by_polarisation": {"across c": 1.82, "along c": 1.81}, "birefringence_at_long_wavelengths": 0.012, "birefringence_at_589_nm": 0.014, "abbe_number": 25, "onset_of_direct_absorption_at_1_per_μm_eV": 3.64, "onset_above_band_gap_eV": 0.06, "onset_of_direct_absorption_at_10_per_μm_eV": 4.27, "direct_absorption_at_589_nm_per_μm": 0, "efficiency_of_an_ideal_solar_cell_0.5_μm_thick_by_direct_absorption_percent": 0.8}, "structure": {"cell": {"a": 8.726, "c": 22.379}, "sites": [["Ta", "3a", 0, 0, 0], ["Ta", "3a", 0, 0, 0.2175], ["Ta", "3a", 0, 0, 0.4986], ["Sb", "3a", 0, 0, 0.7191], ["P", "9b", 0.0006, 0.7153, 0.6074], ["P", "9b", 0.0235, 0.2802, 0.1077], ["O", "9b", 0.0204, 0.8249, 0.5507], ["O", "9b", 0.0458, 0.1951, 0.1646], ["O", "9b", 0.0753, 0.2074, 0.0529], ["O", "9b", 0.075, 0.494, 0.4365], ["O", "9b", 0.1501, 0.6848, 0.9294], ["O", "9b", 0.164, 0.4785, 0.1138], ["O", "9b", 0.1738, 0.7316, 0.3259], ["O", "9b", 0.1825, 0.729, 0.619]], "relaxed_in": "r²SCAN", "starting_structure": "a calculated one from the Materials Project"}, "ground_state": {"method": "r²SCAN", "program": "dft", "energy_above_hull_meV_per_atom": 0, "magnetic_order": "none"}, "notes_on_the_results": {"notes": ["Every transition is moved up by 0.87 eV, which makes the least direct gap 3.58 eV, as in HSE06. That is also its band gap.", "The transition across r²SCAN's least direct gap, at the zone-boundary point k = (0, 0, 1.5), is weak: its Kane energy 2|p|²/m is 0.04 eV, as a mean over polarisations (0.00 across c and 0.13 along c). The first transition at that point whose mean Kane energy is 1 eV or more lies 2.63 eV higher.", "The polarisations' onsets lie close together: their spread, from where one reaches 1 per μm to where all do, is 0.04 eV.", "Up to 11 eV, the mean ε₂, smoothed, has peaks of 0.47 at 3.8 eV, 1.1 at 4.3 eV and 5.2 at 6.6 eV.", "Spin–orbit coupling, which is left out, narrows the least direct gap by 0.07 eV, and may move the onsets by as much."]}, "run_times": {"this_property": ["HSE06 single point with band energies (34 atoms, 25 k-points, bands at 4 k-points): 86 s on 16 vCPUs (AMD EPYC).", "r²SCAN single point with independent-particle optics, 2 runs (34 atoms, 50 k-points): 20 s (1 k-point for the optics, 69 empty bands) and 4.5 min (119 empty bands) on 16 vCPUs (AMD EPYC).", "Together these used 1.7 vCPU-hours."]}}